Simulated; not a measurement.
{"formula": "Na2GdYO4", "space_group": "I-4m2", "property": "effective masses", "method": {"name": "r²SCAN without spin–orbit coupling or phonons, as the bare bands' conductivity masses, averaged over each edge's carriers at 300 K", "program": "The DFT code and BoltzTraP2 26.3.1", "known_error": "We have no test on magnets, whose masses depend strongly on the functional."}, "notes": ["A carrier's mass is the harmonic mean over directions.", "The distance to the next band is the least at one k-point, among the states within 0.1 eV of the edge.", "Spin–orbit coupling on its heavy atoms can change the masses markedly.", "The moments are held in their order, which a real crystal may have lost at 300 K. Another order, even of nearly the same energy, can halve or double a heavy mass.", "The remaining notes are on the crystal's structure and ground state.", "The gap in r²SCAN is typically 20 to 30% too narrow, by our tests.", "r²SCAN can choose the wrong magnetic order, or give one to a crystal that really has none."], "values": {"electron_mass_mₑ": 0.46, "electron_masses_by_direction_mₑ": {"in the ab plane": 0.51, "along c": 0.39}, "electron_density_of_states_mass_mₑ": 0.46, "effective_density_of_conduction_states_at_300_K_per_cm3": 7.8e+18, "distance_to_the_next_conduction_band_of_its_spin_eV": 0.05, "hole_mass_mₑ": 1.8, "hole_masses_by_direction_mₑ": {"in the ab plane": 1.3, "along c": 20}, "hole_density_of_states_mass_mₑ": 9.3, "effective_density_of_valence_states_at_300_K_per_cm3": 7.2e+20, "distance_to_the_next_valence_band_of_its_spin_eV": 0.0}, "structure": {"cell": {"a": 4.624, "c": 10.357}, "sites": [["Na", "2a", 0, 0, 0], ["Na", "2c", 0, 0.5, 0.25], ["Gd", "2b", 0, 0, 0.5], ["Y", "2d", 0, 0.5, 0.75], ["O", "4e", 0, 0, 0.2751], ["O", "4f", 0, 0.5, 0.5305]], "relaxed_in": "r²SCAN", "starting_structure": "a calculated one from the Open Quantum Materials Database"}, "ground_state": {"method": "r²SCAN", "program": "dft", "energy_above_hull_meV_per_atom": 2, "magnetic_order": "antiferromagnetic"}, "notes_on_the_results": {"notes": ["The magnetic cell is twice as large as the crystal's primitive cell. That folds the bands, so the next band can be the same one, brought from another wavevector."]}, "run_times": {"this_property": ["r²SCAN single point with band energies, 6 runs (16 atoms, 216 k-points, spin-polarised): from 19 s (bands at 48 k-points) to 54 s (bands at 320 k-points) on 16 vCPUs (AMD EPYC), summing to 3.9 min.", "BoltzTraP2, band interpolation and Boltzmann transport (16 atoms, 20 bands, 810 irreducible k-points): 30 s on 4 vCPUs (Intel Xeon).", "Together these used 64 vCPU-minutes."]}}